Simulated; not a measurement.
{"formula": "BaIr4Ge6", "space_group": "Fmm2", "property": "orbital make-up of the electronic states", "method": {"name": "r²SCAN, with Löwdin's projections of the states", "program": "our DFT code", "known_error": "In our tests on 61 crystals, our DFT code and VASP agreed within 0.05 eV on a centre and 1 point on a share nine times in ten, but another choice of orbitals often changes a share by 10 to 60% of itself, and typically moves a centre by 0.1 eV, or by 0.3 for an early metal's d and 0.7 for a metal's p."}, "notes": ["Our DFT code projects the states on free atoms' orbitals, made orthogonal by Löwdin's method, and our own script averages over energy, so counts and shares are approximate.", "A shell's centre is the mean energy of the middle 80% of its filled states, over all its element's atoms, and its marks are the means around their 10% and 90% points. Its count includes its share of the bonds, so a formally empty shell has one too.", "Energies are from the Fermi level, and states are counted down to −12 eV, or −17 for Ba 5p, Ge 4s and Ge 4p. A shell may have gaps between its marks, so its centre is a mean and needn't be a level. Weight in a distant band can pull a mark far out, and the centre too.", "Densities of states are of both spins, and are converged to about 5%, except beside narrow peaks and in dips. Those at the Fermi level are averaged over about 0.1 eV, so beside a steep edge they take in its tail.", "The rest of the states lies in shells that aren't named, such as most elements' outer s, or in no orbital, as between the atoms. Most metals' empty p shells aren't projected on, so their neighbours' counts and shares take in part of that weight.", "The empty d shell of Ba is projected on for the shares, and not for the counts.", "The d shell of Ba is wide enough to take in part of the neighbours' states, so its weight at the Fermi level can be too high.", "These states are calculated without spin–orbit coupling, which would split Ba 5p and Ir 5d."], "values": {"filled_shells": {"Ba 5p": {"electrons_per_atom": 5.9, "centre_eV": -13.18, "lower_mark_eV": -13.6, "upper_mark_eV": -9.8}, "Ir 5d": {"electrons_per_atom": 8.1, "centre_eV": -3.73, "lower_mark_eV": -6.6, "upper_mark_eV": -1.9}, "Ge 4s": {"electrons_per_atom": 1.5, "centre_eV": -9.28, "lower_mark_eV": -11.7, "upper_mark_eV": -3.9}, "Ge 4p": {"electrons_per_atom": 2.7, "centre_eV": -4.05, "lower_mark_eV": -8.4, "upper_mark_eV": -1.3}}, "states_at_the_fermi_level_per_eV_per_atom": 0.15, "mean_states_per_eV_per_atom_in_ranges_from_the_fermi_level": {"−1.5 to 0 eV": 0.26, "−0.3 to 0 eV": 0.12, "0 to 0.3 eV": 0.24, "0 to 1.5 eV": 0.47}, "shares_at_the_fermi_level_percent": {"Ge 4p": 46, "Ir 5d": 40, "Ba 5d": 6, "Ge 4s": 4, "the rest": 5}, "states_at_the_fermi_level_per_eV_per_atom_of_its_element": {"Ba 5d": 0.09, "Ir 5d": 0.16, "Ge 4s": 0.012, "Ge 4p": 0.13}}, "structure": {"cell": {"a": 9.22, "b": 9.957, "c": 8.94}, "sites": [["Ba", "4a", 0, 0, 0], ["Ir", "8c", 0, 0.1801, 0.4172], ["Ir", "8d", 0.1648, 0, 0.5996], ["Ge", "8b", 0.25, 0.25, 0.0016], ["Ge", "8c", 0, 0.1793, 0.6998], ["Ge", "8d", 0.1693, 0, 0.3145]], "relaxed_in": "r²SCAN", "starting_structure": "a calculated one from the Alexandria database"}, "ground_state": {"method": "r²SCAN", "program": "our DFT code", "energy_above_hull_meV_per_atom": 58, "magnetic_order": "none"}, "notes_on_the_results": {"notes": ["Within 1.5 eV of the Fermi level the density of states, per eV and atom and averaged over about 0.1 eV, is highest (0.67) at +0.45 eV. Within 1.5 eV of the Fermi level it is lowest (0.10) at −0.35 eV."]}, "run_times": {"this_property": ["Our DFT code, r²SCAN single point with density of states, 2 runs (11 atoms, 7×7×7 k-mesh, 13×13×13 k-mesh for the density of states): 49 s to 1.8 min each on 16 vCPUs.", "Of these, the runs added for the analysis of the shells (methods run: r²SCAN) used 13 vCPU-minutes.", "Of these, the runs added for the analysis of the Fermi level (methods run: r²SCAN) used 28 vCPU-minutes.", "A calculation may also rest on runs that weren't added for it."]}}